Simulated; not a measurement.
{"formula": "SrGeS2", "space_group": "C2/m", "property": "refractive index and optical absorption", "method": {"name": "r²SCAN+rVV10 by independent particles, moved to HSE06's gap, without excitons, local fields, phonons or spin–orbit coupling", "program": "dft", "known_error": "In our tests on 54 crystals with direct gaps over 1.2 eV, it missed the refractive index measured below the gap by 3% on average, while Abbe numbers were about a quarter too high, and absorption near the edge was often only half the measured."}, "notes": ["Coordinates of k are in the reciprocal axes of the conventional cell."], "caution": "Some of these results are doubtful; see the notes after them.", "structure": {"cell": {"a": 13.946, "b": 4.342, "c": 7.658, "beta": 101.63}, "sites": [["Sr", "2a", 0, 0, 0], ["Sr", "2d", 0, 0.5, 0.5], ["Ge", "4i", 0.2491, 0, 0.5879], ["S", "4i", 0.1171, 0, 0.7067], ["S", "4i", 0.3885, 0, 0.7917]], "relaxed_in": "r²SCAN+rVV10", "starting_structure": "a calculated one from the Alexandria database"}, "values": {"refractive_index_at_long_wavelengths": 2.59, "electronic_permittivity": 6.86, "refractive_index_at_589_nm": 1.88, "refractive_index_at_589_nm_by_polarisation": {"along b": 0.79, "nearly perpendicular to the ab plane": 2.36, "at 3° from a": 2.5}, "birefringence_at_long_wavelengths": 0.951, "birefringence_at_589_nm": 1.704, "abbe_number": null, "onset_of_direct_absorption_at_1_per_μm_eV": 0.94, "onset_above_band_gap_eV": 0.06, "onset_of_direct_absorption_at_10_per_μm_eV": 1.33, "direct_absorption_at_589_nm_per_μm": 7.3, "efficiency_of_an_ideal_solar_cell_0.5_μm_thick_by_direct_absorption_percent": 27.7}, "ground_state": {"method": "r²SCAN+rVV10", "program": "dft", "energy_above_hull_meV_per_atom": 100, "magnetic_order": "none"}, "notes_on_the_results": {"notes": ["Every transition is moved up by 0.46 eV, which makes the least direct gap 0.93 eV, as in HSE06. The band gap in HSE06 is 0.88 eV, and without phonons nothing is absorbed between the two.", "The transition across r²SCAN+rVV10's least direct gap, at the zone-boundary point k = (0, 0, 0.5), is allowed: its Kane energy 2|p|²/m is 2.60 eV, as a mean over polarisations.", "Some polarisation reaches 1 per μm at 0.93 eV, and at 2.60 eV all of them do, a spread of 1.67 eV. The first polarisation lies along b and the last at 13° from a, 90° apart.", "Up to 8 eV, the mean ε₂, smoothed by 0.1 eV, has peaks of 5.5 at 1.2 eV and 7.1 at 6.6 eV.", "Light of 589 nm lies above the direct gap, so the index there is the real part of a complex one, which we haven't tested and which can change fast with the wavelength. The mean index rises by 0.2767 from 656 to 486 nm, for an Abbe number of 3.2, which doesn't count, since the crystal absorbs at or near those wavelengths.", "The mean indices, the absorption, its onsets and the efficiency are from n and k averaged over the three principal polarisations, whose permittivities are the eigenvalues of the complex tensor. The electronic permittivity is the mean of those eigenvalues in the static limit, and so needn't be the mean index squared. At 589 nm the three polarisations have indices of 0.79, 2.36 and 2.49, and coefficients 4πk/λ of 21, 0.74 and 0.37 per μm. The onsets that are given for single polarisations are for linear ones, which needn't be these. Where the polarisations differ much, a real film or powder can be far from their mean, depending on its grains' size and orientation. Strong transitions at lower photon energies push at least one polarisation's ε₁ near or below zero there. Local fields and those transitions' lifetimes would move and weaken that resonance, so the values at this wavelength are only rough.", "Sunlight (AM1.5G) offers 52.1 mA/cm² above the band gap of 0.88 eV, of which a film 500 nm thick on a mirror, with no reflection at its front, absorbs 50.7. With only the radiative loss of a perfect absorber with that gap, a film's efficiency would be 27.7%.", "The onsets share the error of HSE06's gap. In our tests on 27 semiconductors to which it gave under 1 eV, HSE06 missed the measured gap by 0.2 eV on average.", "The remaining notes are on the crystal's structure and ground state.", "In r²SCAN+rVV10, a gap as narrow as this crystal's is often half the real one, or less."]}, "run_times": {"this_property": ["HSE06 single point with band energies (8 atoms, 72 k-points, bands at 2 k-points): 23 s on 16 vCPUs (Intel Xeon).", "r²SCAN+rVV10 single point with independent-particle optics (8 atoms, 144 k-points, 72-point k-mesh for the optics, 87 bands, k·p interpolation between the k-points): 82 s on 4 vCPUs (Intel Xeon).", "r²SCAN+rVV10 single point with independent-particle optics (8 atoms, 144 k-points, 1 k-point for the optics, 21 empty bands): 51 s on 4 vCPUs (Intel Xeon).", "Together these used 15 vCPU-minutes."]}}